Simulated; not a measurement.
{"formula": "MnP2O6", "space_group": "C2/c", "property": "electric field gradients and quadrupole couplings", "method": {"name": "r²SCAN+U (U = 1.7 eV on Mn)", "program": "dft", "known_error": "In our tests on 74 crystals, none a known magnet or with a U, 83 quadrupole couplings lay typically 10% from the measured ones, but small ones can be far off, and in four salts with nearly degenerate d orbitals Fe's Mössbauer splittings were mostly 1.6 to 3 times too large."}, "notes": ["The gradients are for atoms at rest. Vzz is the tensor's principal value of largest size. A coupling is the size of eQVzz/h, for the isotope's tabulated quadrupole moment Q (Stone, IAEA, INDC(NDS)-0833, 2021). A site's number counts its element's sites in the structure's order.", "The gradients are those of the magnetic state, whose order, uneven filling of the orbitals or slight distortion can give a site a gradient or an asymmetry that the structure's symmetry forbids. Where it makes a site's atoms differ, the largest is given. An NQR line leaves out the hyperfine field of that order, which would split it.", "The remaining notes are on the crystal's structure and ground state.", "A crystal with this formula and space group has been made, but this one began from another, predicted structure, and needn't have the same arrangement of atoms.", "In our tests on oxides of divalent Mn or Ni, the gap in r²SCAN with a U was mostly too narrow, by up to 1.8 eV.", "r²SCAN+U can choose the wrong magnetic order, or give one to a crystal that really has none."], "values": {"sites": {"Mn": {"Vzz_1e21_V_per_m2": -2.47, "asymmetry": 0.67, "Vzz_axis": "at 52° to its shortest bond (to O)", "isotope": "55Mn", "quadrupole_coupling_size_MHz": 19.7, "highest_NQR_line_MHz": 5.5}, "P": {"Vzz_1e21_V_per_m2": -7.49, "asymmetry": 0.31}, "O1": {"Vzz_1e21_V_per_m2": 9.13, "asymmetry": 0.36, "isotope": "17O", "quadrupole_coupling_size_MHz": 5.65, "highest_NQR_line_MHz": 1.65}, "O2": {"Vzz_1e21_V_per_m2": 14.3, "asymmetry": 0.31, "isotope": "17O", "quadrupole_coupling_size_MHz": 8.84, "highest_NQR_line_MHz": 2.6}, "O3": {"Vzz_1e21_V_per_m2": 9.4, "asymmetry": 0.15, "isotope": "17O", "quadrupole_coupling_size_MHz": 5.82, "highest_NQR_line_MHz": 1.74}}}, "structure": {"cell": {"a": 10.005, "b": 9.15, "c": 4.985, "beta": 106.95}, "sites": [["Mn", "4e", 0, 0.122, 0.25], ["P", "8f", 0.2146, 0.4128, 0.2371], ["O", "8f", 0.1293, 0.0707, 0.6691], ["O", "8f", 0.1508, 0.4964, 0.4551], ["O", "8f", 0.1531, 0.2643, 0.1956]], "relaxed_in": "r²SCAN+U (U = 1.7 eV on Mn)", "starting_structure": "a calculated one from the Alexandria database"}, "ground_state": {"method": "r²SCAN+U", "program": "dft", "energy_above_hull_meV_per_atom": 0, "magnetic_order": "antiferromagnetic"}, "notes_on_the_results": {"notes": ["By Löwdin's projections, Mn's d orbitals hold 5.19 electrons, and dxy + dx²−y² − (dxz + dyz)/2 − dz² is −0.01, with z along the axis of Vzz. These counts move charge from anions to cations, so they compare only between sites with like neighbours, and to about 0.03 electron. A positive imbalance makes Vzz more positive, but uneven p orbitals, which aren't counted, often outweigh it."]}, "run_times": {"this_property": ["r²SCAN+U single point with electric field gradients (36 atoms, 96 k-points, spin-polarised): 28 s on 16 vCPUs (AMD EPYC).", "r²SCAN+U single point (36 atoms, 96 k-points, spin-polarised): 41 s on 16 vCPUs (AMD EPYC).", "Together these used 18 vCPU-minutes."]}}